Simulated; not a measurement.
{"material": "Bi(0001) on TiSi₂(010) (C54 structure)", "family": "metal films on silicides and a germanide", "design": {"metal": "Bi(0001)", "substrate": "TiSi2(010)"}, "interface": "Bi(0001) on TiSi₂(010) (C54 structure)", "metal_structure": "α-arsenic", "model": "A clean film on a clean face, at 0 K. It is strained to a common cell with at least six of its atoms to a layer, and never to a smaller one or a multiple of that, even where the two lattices match, so it usually meets the face at many different sites. The work of adhesion is the work to part them, or twice the metal's surface energy if that is less. The contact angle follows from it by the Young–Dupré equation.", "method": "r²SCAN+rVV10 with PAW at 450 eV, in the DFT code. The learned potential PET-MAD searched for the face's reconstruction and the film's placing, and DFT relaxed the lowest that it found, with the ceramic's lower half held and the film's outer layers rigid. There is no dipole correction. Each material's crystal and surface energy, and an insulator's band edges, were calculated once beforehand, and aren't among this design's timed runs.", "check_against_measurements": {"summary": "No measurement of wetting was found for these crystals, so the values are unchecked. On insulating oxides and halides, the same method's changes were 0.73 J/m² off, against 0.84 for predicting none.", "properties": {}}, "warnings": ["There is no spin–orbit coupling, which weakens the bonds of metallic bismuth, and lowers the conduction edge of a compound of lead or bismuth."], "work_of_adhesion_J_per_m2": 0.62, "work_to_part_J_per_m2": 0.87, "work_to_part_before_sides_relax_J_per_m2": 1.04, "work_to_part_by_PET_MAD_J_per_m2": 0.58, "given_back_as_sides_relax_J_per_m2": {"film": 0.11, "ceramic": 0.06}, "contact_angle_degrees": 0, "metal_surface_energy_J_per_m2": 0.31, "ceramic_surface_energy_mean_of_both_faces_J_per_m2": 2.17, "first_layer_above_highest_ceramic_atom_angstrom": 2.06, "first_layer_to_nearest_ceramic_atom": {"Bi–Si": {"least_angstrom": 2.86, "mean_angstrom": 3.05, "film_atoms": 8, "film_atoms_near_the_least": 7, "near_means_within_angstrom": 0.35}, "Bi–Ti": {"least_angstrom": 2.91, "mean_angstrom": 3.1, "film_atoms": 8, "film_atoms_near_the_least": 7, "near_means_within_angstrom": 0.35}}, "in_the_top_angstrom_of_a_cell_of_the_bare_face": "1 Si and 1 Ti", "area_angstrom2": 142.2, "film_principal_strains": [0.0663, -0.0583], "angle_as_laid_between_film_shortest_in_plane_bond_and_face_shortest_repeat_degrees": 27.0, "k_mesh": [3, 2, 1], "crystals": ["TiSi₂ is indexed in Fddd, with a = 4.771 Å, b = 8.210 Å, c = 8.514 Å, as DFT relaxed it. It started from the Crystallography Open Database's entry 1532210, which PET-MAD relaxed first.", "Bi is indexed in R-3m, with a = 4.521 Å, c = 12.034 Å, as DFT relaxed it. It started from the Crystallography Open Database's entry 9009658, which PET-MAD relaxed first."], "structure_relaxed_by_PET_MAD": {"cell_angstrom": [[0.0, 8.514, 0.0], [-16.697, -4.257, 0.0], [0.0, 0.0, 30.239]], "elements": ["Si", "Si", "Si", "Si", "Si", "Si", "Si", "Ti", "Ti", "Ti", "Ti", "Ti", "Ti", "Ti", "Si", "Si", "Si", "Si", "Si", "Si", "Si", "Si", "Si", "Si", "Si", "Si", "Si", "Si", "Ti", "Ti", "Ti", "Ti", "Ti", "Ti", "Ti", "Si", "Si", "Si", "Si", "Si", "Si", "Si", "Si", "Si", "Si", "Si", "Si", "Si", "Si", "Ti", "Ti", "Ti", "Ti", "Ti", "Ti", "Ti", "Si", "Si", "Si", "Si", "Si", "Si", "Si", "Si", "Si", "Si", "Si", "Si", "Si", "Si", "Ti", "Ti", "Ti", "Ti", "Ti", "Ti", "Ti", "Si", "Si", "Si", "Si", "Si", "Si", "Si", "Bi", "Bi", "Bi", "Bi", "Bi", "Bi", "Bi", "Bi", "Bi", "Bi", "Bi", "Bi", "Bi", "Bi", "Bi", "Bi", "Bi", "Bi", "Bi", "Bi", "Bi", "Bi", "Bi", "Bi", "Bi", "Bi", "Bi", "Bi", "Bi", "Bi", "Bi", "Bi", "Bi", "Bi", "Bi", "Bi", "Bi", "Bi", "Bi", "Bi", "Bi", "Bi", "Bi", "Bi", "Bi", "Bi", "Bi", "Bi"], "positions_angstrom": [[-11.724, -0.221, 5.5], [-6.954, -0.221, 5.5], [-9.339, 4.036, 5.5], [-2.183, -0.221, 5.5], [-4.568, 4.036, 5.5], [-14.11, 4.036, 5.5], [-16.495, -0.221, 5.5], [-15.542, 2.076, 6.058], [-10.771, 2.076, 6.058], [-13.157, -2.182, 6.058], [-6.001, 2.076, 6.058], [-8.386, 6.332, 6.058], [-1.23, 2.076, 6.058], [-3.615, 6.332, 6.058], [-14.252, 0.004, 6.697], [-9.482, 0.004, 6.697], [-11.867, 4.261, 6.697], [-4.711, 0.004, 6.697], [-7.096, 4.261, 6.697], [-16.638, 4.261, 6.697], [-2.326, 4.261, 6.697], [-13.16, 2.168, 7.199], [-8.389, 2.168, 7.199], [-10.774, -2.089, 7.199], [-3.618, 2.168, 7.199], [-6.004, 6.425, 7.199], [-15.545, -2.089, 7.199], [-1.233, 6.425, 7.199], [-11.954, 0.022, 8.166], [-7.184, 0.022, 8.166], [-9.569, 4.279, 8.166], [-2.413, 0.022, 8.166], [-4.798, 4.279, 8.166], [-14.34, 4.279, 8.166], [-0.028, 4.279, 8.166], [-15.505, 2.128, 8.786], [-10.734, 2.128, 8.786], [-13.119, -2.128, 8.786], [-5.963, 2.128, 8.786], [-8.349, -2.128, 8.786], [-1.193, 2.128, 8.786], [-3.578, 6.386, 8.786], [-14.337, 0.002, 9.374], [-9.554, 0.007, 9.377], [-11.933, 4.255, 9.373], [-4.782, 0.01, 9.384], [-7.165, 4.259, 9.377], [-0.002, 0.009, 9.372], [-2.412, 4.24, 9.369], [-13.141, 2.138, 10.044], [-8.358, 2.129, 10.036], [-10.74, -2.113, 10.072], [-3.592, 2.132, 10.151], [-5.979, 6.4, 10.093], [-15.511, -2.119, 10.134], [-1.195, 6.378, 9.998], [-11.922, 0.042, 11.0], [-7.168, 0.045, 11.02], [-9.561, 4.241, 10.957], [-2.365, -0.04, 10.887], [-4.82, 4.222, 10.955], [-14.348, 4.199, 10.911], [-0.018, 4.32, 11.024], [-15.487, 2.136, 11.424], [-10.724, 2.146, 11.359], [-13.001, -2.072, 11.213], [-5.996, 2.136, 11.467], [-8.3, 6.455, 11.278], [-1.112, 2.224, 11.264], [-3.493, 6.388, 11.26], [-14.342, -0.088, 12.204], [-9.571, -0.002, 12.238], [-11.98, 4.235, 12.19], [-4.734, -0.047, 12.181], [-7.21, 4.297, 12.202], [-0.041, 8.538, 12.187], [-2.454, 4.242, 12.23], [-12.93, 1.864, 12.648], [-8.457, 2.227, 12.646], [-10.149, -2.545, 12.698], [-2.726, 1.503, 12.743], [-5.313, 5.924, 12.712], [-14.595, -2.766, 12.737], [-1.16, 6.351, 12.625], [-3.676, 7.564, 14.964], [-3.719, 11.729, 14.911], [-7.794, 9.0, 14.896], [-11.924, 7.438, 14.619], [-16.292, 5.026, 15.102], [-7.807, 13.593, 15.021], [-11.924, 11.926, 15.031], [-15.938, 9.403, 14.766], [-2.282, 9.679, 16.677], [-2.066, 13.847, 16.339], [-6.53, 11.296, 16.478], [-10.558, 9.526, 16.352], [-14.703, 7.217, 16.483], [-6.156, 7.01, 16.746], [-10.452, 5.568, 16.665], [-14.581, 11.476, 16.59], [-0.216, 7.275, 19.115], [-0.216, 11.532, 19.115], [-4.39, 9.404, 19.115], [-8.565, 7.275, 19.115], [-12.739, 5.147, 19.115], [-4.39, 13.661, 19.115], [-8.565, 11.532, 19.115], [-12.739, 9.404, 19.115], [-2.999, 7.275, 20.728], [-2.999, 11.532, 20.728], [-7.173, 9.404, 20.728], [-11.348, 7.275, 20.728], [-15.522, 5.147, 20.728], [-7.173, 13.661, 20.728], [-11.348, 11.532, 20.728], [-15.522, 9.404, 20.728], [-1.607, 9.404, 23.126], [-1.607, 13.661, 23.126], [-5.782, 11.532, 23.126], [-9.956, 9.404, 23.126], [-14.13, 7.275, 23.126], [-5.782, 7.275, 23.126], [-9.956, 5.147, 23.126], [-14.13, 11.532, 23.126], [-0.216, 7.275, 24.739], [-0.216, 11.532, 24.739], [-4.39, 9.404, 24.739], [-8.565, 7.275, 24.739], [-12.739, 5.147, 24.739], [-4.39, 13.661, 24.739], [-8.565, 11.532, 24.739], [-12.739, 9.404, 24.739]]}, "structure_relaxed_by_DFT": {"cell_angstrom": [[0.0, 8.514, 0.0], [-16.697, -4.257, 0.0], [0.0, 0.0, 30.239]], "elements": ["Si", "Si", "Si", "Si", "Si", "Si", "Si", "Ti", "Ti", "Ti", "Ti", "Ti", "Ti", "Ti", "Si", "Si", "Si", "Si", "Si", "Si", "Si", "Si", "Si", "Si", "Si", "Si", "Si", "Si", "Ti", "Ti", "Ti", "Ti", "Ti", "Ti", "Ti", "Si", "Si", "Si", "Si", "Si", "Si", "Si", "Si", "Si", "Si", "Si", "Si", "Si", "Si", "Ti", "Ti", "Ti", "Ti", "Ti", "Ti", "Ti", "Si", "Si", "Si", "Si", "Si", "Si", "Si", "Si", "Si", "Si", "Si", "Si", "Si", "Si", "Ti", "Ti", "Ti", "Ti", "Ti", "Ti", "Ti", "Si", "Si", "Si", "Si", "Si", "Si", "Si", "Bi", "Bi", "Bi", "Bi", "Bi", "Bi", "Bi", "Bi", "Bi", "Bi", "Bi", "Bi", "Bi", "Bi", "Bi", "Bi", "Bi", "Bi", "Bi", "Bi", "Bi", "Bi", "Bi", "Bi", "Bi", "Bi", "Bi", "Bi", "Bi", "Bi", "Bi", "Bi", "Bi", "Bi", "Bi", "Bi", "Bi", "Bi", "Bi", "Bi", "Bi", "Bi", "Bi", "Bi", "Bi", "Bi", "Bi", "Bi"], "positions_angstrom": [[-11.724, -0.221, 5.5], [-6.954, -0.221, 5.5], [-9.339, 4.036, 5.5], [-2.183, -0.221, 5.5], [-4.568, 4.036, 5.5], [-14.11, 4.036, 5.5], [-16.495, -0.221, 5.5], [-15.542, 2.076, 6.058], [-10.771, 2.076, 6.058], [-13.157, -2.182, 6.058], [-6.001, 2.076, 6.058], [-8.386, 6.332, 6.058], [-1.23, 2.076, 6.058], [-3.615, 6.332, 6.058], [-14.252, 0.004, 6.697], [-9.482, 0.004, 6.697], [-11.867, 4.261, 6.697], [-4.711, 0.004, 6.697], [-7.096, 4.261, 6.697], [-16.638, 4.261, 6.697], [-2.326, 4.261, 6.697], [-13.16, 2.168, 7.199], [-8.389, 2.168, 7.199], [-10.774, -2.089, 7.199], [-3.618, 2.168, 7.199], [-6.004, 6.425, 7.199], [-15.545, -2.089, 7.199], [-1.233, 6.425, 7.199], [-11.954, 0.022, 8.166], [-7.184, 0.022, 8.166], [-9.569, 4.279, 8.166], [-2.413, 0.022, 8.166], [-4.798, 4.279, 8.166], [-14.34, 4.279, 8.166], [-0.028, 4.279, 8.166], [-15.505, 2.128, 8.786], [-10.734, 2.128, 8.786], [-13.119, -2.128, 8.786], [-5.963, 2.128, 8.786], [-8.349, -2.128, 8.786], [-1.193, 2.128, 8.786], [-3.578, 6.386, 8.786], [-14.327, -0.01, 9.393], [-9.539, 0.015, 9.387], [-11.941, 4.248, 9.374], [-4.784, 0.001, 9.401], [-7.154, 4.252, 9.37], [0.009, 0.006, 9.37], [-2.401, 4.238, 9.373], [-13.138, 2.126, 10.054], [-8.35, 2.13, 10.058], [-10.736, -2.107, 10.033], [-3.588, 2.128, 10.118], [-5.977, 6.396, 10.147], [-15.512, -2.12, 10.174], [-1.2, 6.388, 10.002], [-11.925, 0.042, 10.99], [-7.16, 0.042, 10.892], [-9.582, 4.27, 10.97], [-2.392, -0.033, 10.898], [-4.84, 4.161, 10.886], [-14.392, 4.15, 10.867], [-0.043, 4.304, 10.964], [-15.52, 2.104, 11.543], [-10.768, 2.13, 11.424], [-12.957, -2.09, 11.256], [-5.997, 2.086, 11.628], [-8.343, 6.447, 11.376], [-1.136, 2.164, 11.35], [-3.46, 6.366, 11.274], [-14.35, -0.117, 12.17], [-9.53, 0.03, 12.189], [-12.01, 4.216, 12.192], [-4.77, -0.13, 12.192], [-7.162, 4.306, 12.165], [-0.037, 8.521, 12.19], [-2.477, 4.207, 12.178], [-13.019, 1.881, 12.712], [-8.653, 2.424, 12.677], [-10.392, -2.399, 12.688], [-2.959, 1.572, 12.713], [-5.164, 5.764, 12.769], [-14.583, -2.839, 12.715], [-1.219, 6.364, 12.723], [-3.53, 7.491, 14.9], [-3.689, 11.779, 14.901], [-7.659, 9.074, 14.685], [-11.921, 7.685, 14.53], [-16.258, 4.948, 15.034], [-7.8, 13.651, 14.92], [-11.829, 12.006, 15.006], [-15.92, 9.306, 14.687], [-2.226, 9.68, 16.578], [-1.963, 13.802, 16.392], [-6.523, 11.332, 16.374], [-10.39, 9.627, 16.287], [-14.671, 7.133, 16.423], [-6.123, 7.079, 16.564], [-10.442, 5.726, 16.545], [-14.533, 11.387, 16.434], [-0.303, 7.332, 18.824], [-0.303, 11.589, 18.824], [-4.478, 9.461, 18.824], [-8.652, 7.332, 18.824], [-12.826, 5.204, 18.824], [-4.478, 13.718, 18.824], [-8.652, 11.589, 18.824], [-12.826, 9.461, 18.824], [-3.086, 7.332, 20.437], [-3.086, 11.589, 20.437], [-7.26, 9.461, 20.437], [-11.435, 7.332, 20.437], [-15.609, 5.204, 20.437], [-7.26, 13.718, 20.437], [-11.435, 11.589, 20.437], [-15.609, 9.461, 20.437], [-1.695, 9.461, 22.836], [-1.695, 13.718, 22.836], [-5.869, 11.589, 22.836], [-10.043, 9.461, 22.836], [-14.218, 7.332, 22.836], [-5.869, 7.332, 22.836], [-10.043, 5.204, 22.836], [-14.218, 11.589, 22.836], [-0.303, 7.332, 24.448], [-0.303, 11.589, 24.448], [-4.478, 9.461, 24.448], [-8.652, 7.332, 24.448], [-12.826, 5.204, 24.448], [-4.478, 13.718, 24.448], [-8.652, 11.589, 24.448], [-12.826, 9.461, 24.448]]}, "work_of_adhesion_is_capped": "The calculated work to part is larger than the metal's own work of cohesion, so the work of adhesion is the latter. The work to part is the interface's, and a margin of under about 0.1 J/m² doesn't settle which would break first.", "run_times": ["search of a film's placings with PET-MAD (132 atoms): 139 s on 16 vCPUs (AMD EPYC).", "r²SCAN+rVV10 relaxation of a slab, 5 runs (48 to 132 atoms): 51 to 747 s each on 16 vCPUs (AMD EPYC, Intel Xeon)."]}